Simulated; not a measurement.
{"formula": "C14H23NO2", "space_group": "P-1", "property": "relaxed structure and formation energy", "method": {"name": "r²SCAN+rVV10", "program": "dft", "known_error": "On molecular and organic crystals with hydrogen in our tests, none with a Hubbard U, it put 14 formation energies 0.1 eV per atom below their measured enthalpies, and made volumes 5% too small, on average. Its competing phases and elements may have used any of our builds. Put on one zero, their energies agreed within 0.13 meV per atom in nine of ten, but about one magnetic run in fifty ended in another state."}, "notes": ["A learned potential took the relaxation's first steps, and DFT finished it. No distortion of lower symmetry was looked for, except any that an order of spins or orbitals brings, so the crystal may be unstable against one.", "The hull is built from a list of measured and predicted phases of these elements, in the same method. Most of those were relaxed by a learned potential and then loosely by DFT, which in a few left the potential's cell as it was.", "The formation energy leaves out zero-point energy, which matters with so much hydrogen.", "The cohesive energy is relative to free atoms, and not to free molecules.", "An organic compound can lie far above the hull and still keep, since its bonds change only over high barriers.", "The groups are judged by their atoms' distances, and leave out bonds to metals.", "A label such as C1 counts that element's sites, in the structure's order.", "The formation energy is relative to graphite, H₂ molecules, O₂ molecules and N₂ molecules.", "Our list of phases has no other structure of this formula, so none was compared.", "In a crystal of molecules, the gap in r²SCAN+rVV10 was typically 35 to 45% narrower than by G₀W₀ in our tests."], "values": {"formation_energy_eV_per_atom": -0.235, "energy_above_hull_meV_per_atom": 92, "cohesive_energy_eV_per_atom": 4.54, "band_gap_eV": 4.92, "gap_is_direct": false, "least_direct_gap_eV": 5.09, "density_g_per_cm3": 1.37, "volume_Å3_per_atom": 7.2, "magnetic_order": "none", "covalent_groups_of_non_metals_per_formula_unit": {"C14H23NO2": 1}, "dimensions_of_bonding": 0, "is_polar": false, "nearest_neighbours_Å": {"H–O": 0.98, "C–H": 1.09, "C–O": 1.25, "C–N": 1.34}, "neighbours": {"C1, C5, C6, C8, C11 and C14": "2 H at 1.09 to 1.10 Å (106 to 108° apart) and 2 C at 1.51 to 1.53 Å (C–C–C 103 to 120°)", "C2": "1 H at 1.10 Å, 1 N at 1.49 Å and 2 C at 1.53 Å", "C3, C4 and C12": "1 H at 1.09 to 1.10 Å and 3 C at 1.52 to 1.54 Å", "C7": "3 H at 1.09 Å and 1 C at 1.52 Å", "C9": "1 O at 1.25 Å, 1 N at 1.34 Å (O–C–N 119°) and 1 C at 1.51 Å", "C10": "2 H at 1.09 Å (106° apart), 1 N at 1.48 Å and 1 C at 1.53 Å (N–C–C 104°)", "C13": "1 H at 1.10 Å, 1 O at 1.42 Å and 2 C at 1.52 and 1.53 Å", "H1, H2, H3, H4, H5, H6, H7, H8, H9, H10, H11, H12, H13, H14, H15, H16, H17, H18, H19, H21, H22 and H23": "1 C at 1.09 to 1.10 Å", "H20": "1 O at 0.98 Å, facing 1 O at 1.79 Å (O–H···O 174°)", "O1": "1 H at 0.98 Å and 1 C at 1.42 Å", "O2": "1 C at 1.25 Å", "N": "3 C (1 at 1.34, 1 at 1.48 and 1 at 1.49 Å)"}, "lowest_mixture_of_other_formulas": [{"formula": "CH4", "space_group": "I-43m", "share_of_atoms": 0.5, "formation_energy_eV_per_atom": -0.258, "structure_is_from": "the Materials Project"}, {"formula": "C", "share_of_atoms": 0.25}, {"formula": "NH3·H2O", "space_group": "Pbca", "share_of_atoms": 0.175, "formation_energy_eV_per_atom": -0.675}, {"formula": "H2O", "space_group": "R-3", "share_of_atoms": 0.075, "formation_energy_eV_per_atom": -1.067, "structure_is_from": "the Materials Project"}], "energy_above_that_mixture_meV_per_atom": 92}, "structure": {"cell": {"a": 5.186, "b": 8.578, "c": 13.651, "alpha": 76.96, "beta": 79.02, "gamma": 80.68}, "sites": [["C", "2i", 0.0065, 0.4578, 0.1496], ["C", "2i", 0.0519, 0.3359, 0.3345], ["C", "2i", 0.0736, 0.305, 0.2271], ["C", "2i", 0.089, 0.1777, 0.4126], ["C", "2i", 0.1259, 0.2369, 0.5058], ["C", "2i", 0.2173, 0.6613, 0.2099], ["C", "2i", 0.156, 0.1027, 0.0581], ["C", "2i", 0.2123, 0.5743, 0.1246], ["C", "2i", 0.326, 0.5703, 0.3046], ["C", "2i", 0.3095, 0.366, 0.4597], ["C", "2i", 0.3318, 0.0658, 0.3761], ["C", "2i", 0.3342, 0.2023, 0.1938], ["C", "2i", 0.3451, 0.0401, 0.2685], ["C", "2i", 0.3692, 0.1835, 0.083], ["H", "2i", -0.0152, 0.2848, 0.7647], ["H", "2i", -0.0434, 0.1607, 0.0809], ["H", "2i", 0.0206, 0.5756, 0.9202], ["H", "2i", 0.0644, 0.7102, 0.4579], ["H", "2i", 0.0855, 0.7701, 0.7643], ["H", "2i", 0.088, 0.883, 0.574], ["H", "2i", 0.1462, 0.6001, 0.6458], ["H", "2i", 0.1703, 0.6675, 0.0585], ["H", "2i", 0.1844, 0.48, 0.8206], ["H", "2i", 0.1727, 0.9819, 0.2657], ["H", "2i", 0.1612, 0.9766, 0.097], ["H", "2i", 0.2103, 0.1427, 0.5633], ["H", "2i", 0.1833, 0.106, 0.9764], ["H", "2i", 0.3362, 0.7606, 0.18], ["H", "2i", 0.2798, 0.4635, 0.5012], ["H", "2i", 0.3376, 0.949, 0.4289], ["H", "2i", 0.4097, 0.5125, 0.1023], ["H", "2i", 0.3785, 0.3024, 0.0331], ["H", "2i", 0.4386, 0.8862, 0.9347], ["H", "2i", 0.4401, 0.1694, 0.7234], ["H", "2i", 0.5012, 0.261, 0.2012], ["H", "2i", 0.5131, 0.1155, 0.3771], ["H", "2i", 0.518, 0.3162, 0.4568], ["O", "2i", 0.417, 0.0589, 0.7603], ["O", "2i", 0.4824, 0.6325, 0.3391], ["N", "2i", 0.2469, 0.4283, 0.3557]], "relaxed_in": "r²SCAN+rVV10", "before_relaxation": {"source": "a measured one from the Crystallography Open Database", "space_group": "P-1", "cell": {"a": 5.232, "b": 8.686, "c": 13.925, "alpha": 77.49, "beta": 81.32, "gamma": 82.48}, "sites": [["C", "2i", 0.0074, 0.4511, 0.1496], ["C", "2i", 0.0492, 0.3336, 0.3322], ["C", "2i", 0.0757, 0.3024, 0.2266], ["C", "2i", 0.0843, 0.1791, 0.4092], ["C", "2i", 0.1267, 0.2387, 0.5007], ["C", "2i", 0.1822, 0.6599, 0.2187], ["C", "2i", 0.1904, 0.1029, 0.0572], ["C", "2i", 0.1946, 0.5769, 0.1317], ["C", "2i", 0.3085, 0.5723, 0.3081], ["C", "2i", 0.3103, 0.3663, 0.4571], ["C", "2i", 0.3211, 0.0688, 0.3771], ["C", "2i", 0.3365, 0.2063, 0.1991], ["C", "2i", 0.3396, 0.0458, 0.2711], ["C", "2i", 0.3866, 0.1892, 0.0903], ["H", "2i", 0.003, 0.3108, 0.7588], ["H", "2i", 0.01, 0.1506, 0.0712], ["H", "2i", 0.01, 0.5804, 0.9132], ["H", "2i", 0.043, 0.713, 0.4686], ["H", "2i", 0.062, 0.7689, 0.7692], ["H", "2i", 0.084, 0.8786, 0.5798], ["H", "2i", 0.126, 0.613, 0.6528], ["H", "2i", 0.155, 0.6578, 0.0745], ["H", "2i", 0.176, 0.5039, 0.8256], ["H", "2i", 0.188, 0.9901, 0.2639], ["H", "2i", 0.202, 0.989, 0.089], ["H", "2i", 0.203, 0.1582, 0.5525], ["H", "2i", 0.226, 0.1094, 0.987], ["H", "2i", 0.262, 0.7569, 0.1953], ["H", "2i", 0.29, 0.4557, 0.4942], ["H", "2i", 0.318, 0.9635, 0.4222], ["H", "2i", 0.378, 0.5312, 0.1139], ["H", "2i", 0.391, 0.2982, 0.0471], ["H", "2i", 0.436, 0.8665, 0.9203], ["H", "2i", 0.455, 0.15, 0.7211], ["H", "2i", 0.482, 0.2591, 0.2128], ["H", "2i", 0.485, 0.114, 0.3817], ["H", "2i", 0.498, 0.3242, 0.4529], ["O", "2i", 0.4256, 0.0503, 0.7531], ["O", "2i", 0.4675, 0.6363, 0.3408], ["N", "2i", 0.2407, 0.4281, 0.3558]]}}, "measured": ["Measured at 100 K: a = 5.232 Å, b = 8.686 Å, c = 13.925 Å, α = 77.49°, β = 81.32° and γ = 82.48° (Frankowski et al., Journal of Combinatorial Chemistry, 2008; COD 1504336). The relaxed volume is 5.2% smaller. In the measured cell, the relaxed fractional coordinates put every atom but H within 0.21 Å of its measured place, and every H within 0.42 Å. A measured place of H is often rough, above all where it was found with X-rays, which hardly see H and put it too near the atom that it is bonded to."], "notes_on_the_results": {"notes": ["Its volume ends 5% smaller than in the measured structure from which it began. The calculation leaves out thermal and zero-point expansion.", "The strongest bonds, judged by their lengths, form separate C₁₄H₂₃O₂N groups, and the shortest contact between those is H–O at 1.79 Å. Between atoms other than H it is O–O at 2.77 Å.", "No moments survive from a start with parallel spins.", "The band gap is indirect, from the zone-boundary point k = (0, 0, 0.5) to the zone-boundary point k = (0.5, 0.5, 0). The least direct gap lies at the zone-boundary point k = (0, 0.5, 0). Here k is in the reciprocal axes of the conventional cell."]}, "run_times": {"relaxation_and_ground_state": ["The learned potential PET-MAD, first guess at the structure, which DFT may not use (80 atoms): 51 s on 4 vCPUs (Intel Xeon).", "r²SCAN+rVV10 single point (80 atoms, 20 k-points, spin-polarised): 14 s on 16 vCPUs (AMD EPYC).", "r²SCAN+rVV10 relaxation, 2 runs (80 atoms): 25 s (20 k-points, 14 steps) and 28 s (80 k-points, 2 steps) on 16 vCPUs (AMD EPYC).", "r²SCAN+rVV10 single point with band energies, 3 runs (80 atoms, 20 k-points): from 7 s (bands at 15 k-points) to 21 s (bands at 80 k-points) on 16 vCPUs (AMD EPYC), summing to 44 s.", "Together these used 33 vCPU-minutes."]}}